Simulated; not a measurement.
{"formula": "CaNi2Zn9", "space_group": "I4_1/amd", "property": "orbital make-up of the electronic states", "method": {"name": "r²SCAN, with Löwdin's projections of the states", "program": "our DFT code", "known_error": "In our tests on 61 crystals, our DFT code and VASP agreed within 0.05 eV on a centre and 1 point on a share nine times in ten, but another choice of orbitals often changes a share by 10 to 60% of itself, and typically moves a centre by 0.1 eV, or by 0.3 for an early metal's d and 0.7 for a metal's p."}, "notes": ["Our DFT code projects the states on free atoms' orbitals, made orthogonal by Löwdin's method, and our own script averages over energy, so counts and shares are approximate.", "A shell's centre is the mean energy of the middle 80% of its filled states, over all its element's atoms, and its marks are the means around their 10% and 90% points. Its count includes its share of the bonds, so a formally empty shell has one too.", "In our tests against measurement (in arXiv:1505.05245 and arXiv:2007.11150), r²SCAN put the d states of Zn and Cd 1.6 to 3.2 eV too high.", "Energies are from the Fermi level, and states are counted down to −12 eV, or −17 for Zn 3d. A shell may have gaps between its marks, so its centre is a mean and needn't be a level. Weight in a distant band can pull a mark far out, and the centre too.", "Densities of states are of both spins, and are converged to about 5%, except beside narrow peaks and in dips. Those at the Fermi level are averaged over about 0.1 eV, so beside a steep edge they take in its tail.", "The empty d shell of Ca is projected on for the shares, and not for the counts.", "The d shell of Ca is wide enough to take in part of the neighbours' states, so its weight at the Fermi level can be too high."], "caution": "Some of these results are doubtful; see the notes after them.", "structure": {"origin_choice": 2, "cell": {"a": 10.274, "c": 6.705}, "sites": [["Ca", "4a", 0, 0.75, 0.125], ["Ni", "8d", 0, 0, 0.5], ["Zn", "4b", 0, 0.25, 0.375], ["Zn", "32i", 0.122, 0.045, 0.1891]], "relaxed_in": "r²SCAN", "starting_structure": "a calculated one from the Alexandria database"}, "values": {"filled_shells": {"Ni 3d": {"electrons_per_atom": 9.1, "centre_eV": -1.71, "lower_mark_eV": -2.9, "upper_mark_eV": -0.8}, "Zn 3d": {"electrons_per_atom": 10.0, "centre_eV": -7.53, "lower_mark_eV": -8.2, "upper_mark_eV": -7.0}}, "states_at_the_fermi_level_per_eV_per_atom": 0.57, "mean_states_per_eV_per_atom_in_ranges_from_the_fermi_level": {"−1.5 to 0 eV": 0.62, "−0.3 to 0 eV": 0.51, "0 to 0.3 eV": 0.46, "0 to 1.5 eV": 0.26}, "shares_at_the_fermi_level_percent": {"Ni 3d": 24, "Ca 3d": 12, "Zn 3d": 1, "the rest": 63}, "states_at_the_fermi_level_per_eV_per_atom_of_its_element": {"Ca 3d": 0.79, "Ni 3d": 0.83, "Zn 3d": 0.011}}, "ground_state": {"method": "r²SCAN", "program": "our DFT code", "energy_above_hull_meV_per_atom": 21, "magnetic_order": "none"}, "notes_on_the_results": {"notes": ["Within 1.5 eV of the Fermi level the density of states, per eV and atom and averaged over about 0.1 eV, is highest (1.52) at the lower end of that range. Within 1.5 eV of the Fermi level it is lowest (0.17) at +1.40 eV.", "The rest of the states lies in shells that aren't named, such as most elements' outer s, or in no orbital, as between the atoms. At the Fermi level it is so large that the named shells are a poor description. Most metals' empty p shells aren't projected on, so their neighbours' counts and shares take in part of that weight."]}, "run_times": {"this_property": ["Our DFT code, r²SCAN single point with density of states, 2 runs (24 atoms, 7×7×7 k-mesh, 12×12×12 k-mesh for the density of states): 2.6 to 3.5 min each on 16 vCPUs (Intel Xeon).", "Of these, the runs added for the analysis of the shells (methods run: r²SCAN) used 55 vCPU-minutes.", "Of these, the runs added for the analysis of the Fermi level (methods run: r²SCAN) used 41 vCPU-minutes.", "A calculation may also rest on runs that weren't added for it."]}}